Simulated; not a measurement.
{"formula": "Rb3K3MgI8", "space_group": "R-3m", "property": "electric field gradients and quadrupole couplings", "method": {"name": "r²SCAN+rVV10", "program": "dft", "known_error": "In our tests on 74 crystals, 83 quadrupole couplings of various elements lay typically 10% from the measured ones, and within 25% four times in five, though small ones can be far off."}, "notes": ["The gradients are for atoms at rest. Vzz is the tensor's principal value of largest size. A coupling is the size of eQVzz/h, for the isotope's tabulated quadrupole moment Q (Stone, IAEA, INDC(NDS)-0833, 2021). A site's number counts its element's sites in the structure's order.", "Spin–orbit coupling is left out, which can move the gradients at and beside I. In our tests it moved some heavy elements' by next to nothing, and Bi's in Bi₂Se₃ by over half.", "The remaining notes are on the crystal's structure and ground state.", "The gap of a halide in r²SCAN+rVV10 is typically 25 to 35% too narrow, by our tests.", "With spin–orbit coupling a gap in r²SCAN+rVV10 is usually too narrow, so it needn't be nearer the real one than the gap without."], "caution": "Some of these results are doubtful; see the notes after them.", "structure": {"cell": {"a": 10.095, "c": 23.945}, "sites": [["Rb", "9d", 0.5, 0, 0.5], ["K", "9e", 0.5, 0, 0], ["Mg", "3b", 0, 0, 0.5], ["I", "6c", 0, 0, 0.2543], ["I", "18h", 0.1389, 0.8611, 0.5728]], "relaxed_in": "r²SCAN+rVV10", "starting_structure": "a calculated one from the Alexandria database"}, "values": {"sites": {"Rb": {"Vzz_1e21_V_per_m2": 2.25, "asymmetry": 0.66, "isotope": "87Rb", "quadrupole_coupling_size_MHz": 7.25, "highest_NQR_line_MHz": 3.88}, "K": {"Vzz_1e21_V_per_m2": 0.86, "asymmetry": 0.82, "isotope": "39K", "quadrupole_coupling_size_MHz": 1.26, "highest_NQR_line_MHz": 0.695}, "Mg": {"Vzz_1e21_V_per_m2": -0.033, "asymmetry": 0.0, "isotope": "25Mg", "quadrupole_coupling_size_MHz": 0.158, "highest_NQR_line_MHz": 0.047}, "I1": {"Vzz_1e21_V_per_m2": -1.49, "asymmetry": 0.0, "Vzz_axis": "along c", "isotope": "127I", "quadrupole_coupling_size_MHz": 24.7, "highest_NQR_line_MHz": 7.41}, "I2": {"Vzz_1e21_V_per_m2": 13.9, "asymmetry": 0.11, "Vzz_axis": "towards a neighbouring Mg", "isotope": "127I", "quadrupole_coupling_size_MHz": 231, "highest_NQR_line_MHz": 69.1}}}, "ground_state": {"method": "r²SCAN+rVV10", "program": "dft", "energy_above_hull_meV_per_atom": 31, "magnetic_order": "none"}, "notes_on_the_results": {"notes": ["By Löwdin's projections, I1's p orbital along the axis of Vzz holds 1.92 electrons, and the two across it 1.92 each on average; I2's p orbital along the axis of Vzz holds 1.88 electrons, and the two across it 1.93 each on average. These counts move charge from anions to cations, so they compare only between sites with like neighbours, and to about 0.03 electron. In our tests an imbalance of under 0.2 electron followed the gradient poorly.", "Where the asymmetry is near 1, Vzz's sign and axis say little."]}, "run_times": {"this_property": ["r²SCAN+rVV10 single point with electric field gradients (15 atoms, 4×4×4 k-mesh): 44 s on 4 vCPUs (Intel Xeon).", "r²SCAN+rVV10 single point (15 atoms, 4×4×4 k-mesh): 42 s on 4 vCPUs (Intel Xeon).", "Together these used 5.7 vCPU-minutes."]}}